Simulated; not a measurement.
{"material": "amorphous SiO₂/largely crystalline HfO₂ with an oxide layer of 75% Gd and 25% Th", "family": "dipole layers between amorphous silica and largely crystalline hafnia", "design": {"dopant": "Gd", "codopant": "Th", "share": 25}, "added_cations_1e14_per_cm2": {"Gd": 5.44, "Th": 1.81}, "method": "Learned potentials made this structure. NEP89 quenched the two films, and PET-MAD relaxed them, and then, with every mass set to 25 u, melted the middle of the stack at 5000 K, held it at 3200 K for 4.5 ps, cooled it to 1400 K in 9 ps and then to 100 K, and relaxed it. r²SCAN in VASP at 420 eV (PAW, Γ point, dipole correction) then relaxed it for up to 12 steps, towards 0.12 eV/Å. Atoms tagged 0 stayed where the potentials put them, and those tagged 2 moved as one body. A threshold shift is the vacuum step of a blank, which is the same stack with a layer of HfO₂, less this stack's. The learned potential is poor for open 4f shells, so it melted Y in place of Gd, and only the DFT relaxation tells the two apart. There Gd is trivalent, with its 4f electrons held in the core, so their levels are left out of the gap. Our DFT code has no PAW file of Eu, Gd or Yb with 4f in the core, so VASP calculated these cells. The undoped ones are our DFT code's.", "check_against_measurements": "This method missed its check: for six elements, differences between mean shifts were 0.32 V off, where 0.25 was allowed and predicting no change gives 0.44. That supports a large change's direction, and not its size. The other quantities are unchecked. Measured with Gd alone, in other stacks: about −0.35 V from a cap of unknown dose, though +0.11 V without the gate's silicon overlayer (Caraveo-Frescas et al., Applied Physics Letters, 2012). No measured shift was compared for Th.", "limits": "There is no silicon channel, gate metal or fixed charge, and the layer was put at the interface by hand. The potentials have no explicit long-range electrostatics. PET-MAD's energies favour large dipoles more than r²SCAN's do, so it probably exaggerates differences between layers. The slab's free faces can set its gap. The melt's height is fixed by an assumed volume for each oxide, which the added thickness mostly repeats.", "note": "This is one small glass. Its step scatters from glass to glass by 0.6 to 1.2 V, depending on the layer, so only the mean of many is a prediction. A state's shares are of its weight inside VASP's PAW spheres, and another division would give other shares.", "zero_of_the_shifts": "The blank only adds HfO₂ to HfO₂, which should shift nothing, yet its vacuum step lies 0.26 ± 0.05 V from that of the stack with no layer, for an unknown cause. So the zero of these shifts is unsure by about that much, and those from the blank were mostly more negative than the measured ones.", "threshold_shift_of_all_cells_V": {"mean": -0.355, "standard_error": 0.073, "cells": 128, "mean_from_the_stack_with_no_layer": -0.09}, "r2SCAN": {"vacuum_step_hafnia_less_silica_eV": -1.289, "slab_gap_eV": 3.918, "highest_filled_state_shares": {"O": 0.95, "Si": 0.0, "Hf": 0.04, "Gd": 0.01, "Th": 0.0}, "lowest_empty_state_shares": {"O": 0.18, "Si": 0.0, "Hf": 0.81, "Gd": 0.0, "Th": 0.0}, "threshold_shift_V": -0.173, "largest_force_left_eV_per_angstrom": 0.234, "dopants": {"Gd": {"effective_coordination_number": 5.55, "oxygen_bond_angstrom": 2.317, "share_of_its_oxygens_on_Si": 0.52, "share_of_its_oxygens_on_Hf": 0.52}, "Th": {"effective_coordination_number": 5.02, "oxygen_bond_angstrom": 2.274, "share_of_its_oxygens_on_Si": 0.42, "share_of_its_oxygens_on_Hf": 0.58}}, "Si_O_Si_bridges": 39, "oxygens_on_one_Si": 18, "O_O_bonds": 0}, "structure_from_the_learned_potentials": {"cell_angstrom": [10.5, 10.5, 30.0], "elements": "O Si O O O O O O O O O O O Si Si Si O O Si Si O O O O Si Si O Si Si O Si O Si O O O O Si O Si Si O O O Si O O O O O Si O O O O O O O Si O Si O Si O O Si Si Si Si O O O Hf O O Hf Hf O O O O O O O O O O O O Hf O O O Hf O Hf O O O O O O Hf O Hf O O Hf Hf Hf O O Hf O O O Hf Hf O O O O Hf O Hf Hf O Hf O Hf O Hf O O Hf Hf O O O Hf O O O Hf Gd Gd O O O O O Gd O Gd Gd O O O Th O O Gd O Th O", "tags": "011001110001000011001101111100011001001110000010100101100001111000110011111211222221112122211112112122211122112122221122112121221122211222111212111111111111111111111", "positions_angstrom": [[9.02, 7.674, 6.379], [10.097, 7.266, 11.615], [9.977, 5.792, 12.315], [6.569, 7.898, 8.989], [5.704, 0.952, 8.031], [1.828, 7.966, 14.53], [7.934, 7.079, 16.906], [2.516, 1.641, 10.232], [7.184, 9.766, 6.441], [5.627, 4.313, 5.813], [6.888, 3.154, 7.698], [1.271, 3.606, 11.77], [9.786, 10.264, 6.339], [10.114, 6.482, 6.717], [3.222, 9.884, 6.659], [6.782, 3.162, 6.07], [3.904, 9.514, 15.927], [9.491, 3.277, 12.881], [4.653, 4.762, 7.079], [9.652, 3.538, 6.354], [5.54, 5.594, 10.564], [3.516, 7.682, 10.87], [3.261, 10.345, 8.211], [5.853, 2.841, 10.069], [4.753, 3.158, 17.012], [2.154, 7.894, 10.046], [1.836, 9.502, 10.082], [9.126, 6.324, 16.033], [9.175, 4.836, 8.976], [6.327, 1.685, 5.579], [5.993, 0.391, 6.507], [7.243, 9.684, 10.885], [6.736, 9.284, 12.431], [0.166, 2.249, 6.212], [3.303, 5.57, 6.654], [9.738, 4.218, 10.327], [5.41, 5.811, 8.045], [2.508, 6.942, 7.071], [6.778, 7.655, 12.443], [5.404, 3.98, 11.144], [7.889, 8.671, 9.764], [2.224, 7.022, 8.664], [3.272, 8.268, 6.579], [9.987, 6.098, 8.309], [8.67, 9.215, 6.87], [1.891, 0.118, 6.038], [8.877, 7.672, 10.598], [4.352, 3.371, 7.915], [5.141, 9.549, 12.808], [10.084, 5.055, 5.907], [0.534, 0.724, 6.741], [0.951, 7.136, 10.779], [1.067, 7.062, 6.36], [2.642, 1.703, 12.903], [4.624, 1.556, 17.1], [8.748, 9.251, 8.491], [8.274, 3.358, 5.498], [9.363, 3.619, 7.937], [5.638, 2.512, 8.504], [3.814, 3.695, 11.41], [7.53, 0.54, 14.773], [6.184, 4.067, 12.524], [10.248, 4.24, 11.854], [4.597, 10.316, 5.939], [0.81, 0.624, 8.371], [6.348, 6.304, 9.245], [2.566, 2.636, 11.564], [0.29, 8.446, 14.29], [2.168, 0.381, 9.261], [7.698, 5.417, 9.24], [8.763, 1.626, 14.706], [10.309, 8.405, 12.73], [0.843, 7.347, 18.525], [3.556, 0.597, 19.518], [7.248, 9.324, 20.898], [1.96, 0.83, 24.07], [1.876, 9.982, 20.239], [5.996, 6.422, 19.455], [3.709, 7.228, 24.501], [3.709, 10.035, 24.442], [7.208, 10.037, 24.45], [7.211, 1.979, 24.5], [3.709, 4.786, 24.447], [8.906, 2.441, 19.808], [1.229, 0.4, 18.318], [3.736, 3.532, 20.885], [8.949, 4.832, 22.494], [8.696, 10.438, 18.865], [8.958, 7.554, 22.686], [8.958, 0.832, 24.072], [5.458, 10.08, 22.488], [4.787, 7.017, 17.237], [0.546, 5.71, 19.608], [5.276, 10.414, 20.369], [0.708, 8.416, 20.354], [1.96, 6.08, 24.074], [9.982, 8.447, 17.746], [3.462, 5.965, 19.977], [8.948, 10.081, 22.488], [0.123, 9.982, 14.802], [7.207, 4.788, 24.455], [5.458, 4.832, 22.493], [5.46, 0.831, 24.073], [9.76, 2.065, 17.4], [4.293, 7.591, 19.085], [3.73, 8.846, 20.848], [3.709, 1.976, 24.5], [0.21, 3.417, 22.974], [0.285, 2.084, 19.113], [2.02, 4.582, 20.368], [1.957, 4.828, 22.491], [1.702, 3.463, 18.583], [3.711, 8.666, 22.971], [1.96, 2.302, 22.682], [5.459, 7.553, 22.688], [1.957, 10.077, 22.487], [5.352, 4.683, 20.307], [8.941, 4.743, 20.149], [0.207, 10.036, 24.439], [0.21, 7.228, 24.5], [0.233, 0.71, 20.66], [6.647, 1.3, 20.044], [0.21, 8.665, 22.97], [2.268, 1.08, 15.718], [7.209, 3.422, 22.977], [8.539, 0.601, 20.679], [7.211, 7.23, 24.502], [3.71, 3.417, 22.974], [0.28, 3.558, 20.858], [3.081, 0.267, 17.337], [0.211, 1.977, 24.499], [8.958, 6.082, 24.077], [5.462, 2.304, 22.688], [7.141, 3.997, 20.907], [3.337, 7.573, 15.874], [5.46, 6.081, 24.078], [8.959, 2.305, 22.686], [0.208, 4.786, 24.445], [8.672, 6.668, 20.041], [1.529, 4.499, 16.784], [2.157, 6.444, 17.102], [1.959, 7.551, 22.684], [8.003, 4.426, 18.385], [7.209, 8.671, 22.974], [6.481, 5.485, 17.116], [9.824, 10.419, 16.815], [0.882, 3.693, 15.198], [9.769, 7.42, 15.038], [5.26, 3.78, 18.476], [4.377, 6.593, 14.556], [3.508, 3.991, 16.468], [7.576, 2.258, 18.05], [6.175, 3.456, 16.204], [0.572, 1.881, 14.231], [4.126, 0.57, 14.262], [6.172, 1.383, 14.388], [7.685, 9.932, 13.569], [7.631, 0.004, 16.304], [7.81, 8.237, 18.872], [2.587, 8.686, 18.361], [8.194, 5.166, 15.354], [7.579, 3.467, 14.115], [10.29, 5.732, 17.015], [4.728, 6.998, 12.496], [5.56, 9.186, 18.844]]}, "structure_after_r2SCAN": {"cell_angstrom": [10.5, 10.5, 30.0], "elements": "O Si O O O O O O O O O O O Si Si Si O O Si Si O O O O Si Si O Si Si O Si O Si O O O O Si O Si Si O O O Si O O O O O Si O O O O O O O Si O Si O Si O O Si Si Si Si O O O Hf O O Hf Hf O O O O O O O O O O O O Hf O O O Hf O Hf O O O O O O Hf O Hf O O Hf Hf Hf O O Hf O O O Hf Hf O O O O Hf O Hf Hf O Hf O Hf O Hf O O Hf Hf O O O Hf O O O Hf Gd Gd O O O O O Gd O Gd Gd O O O Th O O Gd O Th O", "tags": "011001110001000011001101111100011001001110000010100101100001111000110011111211222221112122211112112122211122112122221122112121221122211222111212111111111111111111111", "positions_angstrom": [[9.02, 7.674, 6.379], [10.08, 7.279, 11.562], [9.976, 5.825, 12.304], [6.569, 7.898, 8.989], [5.704, 0.952, 8.031], [1.794, 8.037, 14.314], [7.823, 7.292, 16.713], [2.475, 1.663, 10.213], [7.184, 9.766, 6.441], [5.627, 4.313, 5.813], [6.888, 3.154, 7.698], [1.177, 3.518, 11.879], [9.786, 10.264, 6.339], [10.114, 6.482, 6.717], [3.222, 9.884, 6.659], [6.782, 3.162, 6.07], [3.702, 9.704, 15.839], [9.321, 3.325, 12.805], [4.653, 4.762, 7.079], [9.652, 3.538, 6.354], [5.526, 5.619, 10.544], [3.523, 7.661, 10.882], [3.261, 10.345, 8.211], [5.812, 2.862, 10.079], [4.592, 3.396, 16.86], [2.168, 7.886, 10.053], [1.862, 9.502, 10.09], [9.006, 6.479, 15.886], [9.175, 4.836, 8.976], [6.327, 1.685, 5.579], [5.993, 0.391, 6.507], [7.268, 9.696, 10.857], [6.77, 9.295, 12.4], [0.166, 2.249, 6.212], [3.303, 5.57, 6.654], [9.789, 4.244, 10.306], [5.41, 5.811, 8.045], [2.508, 6.942, 7.071], [6.812, 7.668, 12.416], [5.309, 4.03, 11.106], [7.888, 8.661, 9.748], [2.224, 7.022, 8.664], [3.272, 8.268, 6.579], [9.987, 6.098, 8.309], [8.67, 9.215, 6.87], [1.891, 0.118, 6.038], [8.856, 7.618, 10.537], [4.352, 3.371, 7.915], [5.177, 9.565, 12.796], [10.084, 5.055, 5.907], [0.534, 0.724, 6.741], [0.95, 7.128, 10.756], [1.067, 7.062, 6.36], [2.726, 1.76, 12.86], [4.425, 1.79, 16.873], [8.748, 9.251, 8.491], [8.274, 3.358, 5.498], [9.363, 3.619, 7.937], [5.638, 2.512, 8.504], [3.697, 3.792, 11.273], [7.559, 0.546, 14.732], [5.989, 4.119, 12.538], [10.185, 4.271, 11.859], [4.597, 10.316, 5.939], [0.81, 0.624, 8.371], [6.348, 6.304, 9.245], [2.536, 2.667, 11.524], [0.246, 8.552, 14.148], [2.168, 0.381, 9.261], [7.698, 5.417, 9.24], [8.772, 1.661, 14.742], [10.243, 8.487, 12.597], [0.7, 7.648, 18.449], [3.423, 0.894, 19.391], [7.106, 9.649, 20.694], [1.823, 1.152, 23.888], [1.728, 10.305, 20.125], [5.821, 6.733, 19.331], [3.572, 7.551, 24.319], [3.572, 10.358, 24.26], [7.071, 10.36, 24.268], [7.074, 2.301, 24.318], [3.573, 5.109, 24.265], [8.777, 2.767, 19.685], [1.112, 0.704, 18.272], [3.596, 3.861, 20.724], [8.812, 5.155, 22.312], [8.662, 10.756, 18.72], [8.821, 7.877, 22.504], [8.822, 1.155, 23.89], [5.321, 10.403, 22.306], [4.611, 7.343, 17.164], [0.367, 6.017, 19.515], [5.165, 10.73, 20.212], [0.564, 8.745, 20.252], [1.823, 6.403, 23.892], [9.888, 8.713, 17.571], [3.27, 6.282, 19.805], [8.811, 10.404, 22.306], [0.113, 10.082, 14.638], [7.07, 5.111, 24.273], [5.321, 5.155, 22.311], [5.324, 1.154, 23.891], [9.683, 2.426, 17.302], [4.161, 7.905, 19.014], [3.612, 9.166, 20.697], [3.572, 2.299, 24.318], [0.073, 3.74, 22.792], [0.161, 2.412, 19.024], [1.879, 4.889, 20.21], [1.82, 5.151, 22.309], [1.571, 3.777, 18.452], [3.574, 8.989, 22.789], [1.823, 2.624, 22.5], [5.323, 7.876, 22.506], [1.82, 10.4, 22.305], [5.222, 4.978, 20.126], [8.784, 5.129, 19.956], [0.07, 10.359, 24.257], [0.073, 7.551, 24.318], [0.095, 1.038, 20.563], [6.522, 1.599, 19.834], [0.073, 8.988, 22.788], [1.965, 1.263, 15.744], [7.072, 3.744, 22.795], [8.422, 0.916, 20.514], [7.074, 7.553, 24.32], [3.573, 3.74, 22.792], [0.16, 3.857, 20.706], [2.936, 0.492, 17.27], [0.074, 2.3, 24.317], [8.821, 6.405, 23.895], [5.325, 2.627, 22.506], [6.999, 4.328, 20.736], [3.2, 7.758, 15.78], [5.324, 6.404, 23.896], [8.823, 2.628, 22.504], [0.071, 5.109, 24.263], [8.507, 7.038, 19.751], [1.368, 4.729, 16.629], [1.96, 6.701, 16.971], [1.822, 7.874, 22.502], [7.802, 4.758, 18.235], [7.072, 8.994, 22.792], [6.242, 5.79, 16.866], [9.892, 10.757, 16.657], [0.826, 3.932, 14.998], [9.737, 7.525, 14.904], [5.115, 4.022, 18.319], [4.384, 6.719, 14.614], [3.376, 4.289, 16.336], [7.46, 2.596, 17.919], [6.017, 3.665, 16.043], [0.559, 2.054, 14.077], [4.166, 0.652, 14.214], [6.221, 1.42, 14.343], [7.728, 9.976, 13.503], [7.622, -0.061, 16.231], [7.654, 8.648, 18.557], [2.422, 8.96, 18.266], [8.053, 5.346, 15.192], [7.47, 3.529, 14.098], [10.122, 5.851, 16.894], [4.752, 7.011, 12.526], [5.391, 9.525, 18.665]]}, "run_times": ["melt and quench of 2 cells with the learned potential PET-MAD, 64 runs (165 atoms): 2,091 to 6,829 s each on 4 vCPUs (AMD EPYC, Intel Xeon).", "r²SCAN relaxation in VASP, 128 runs (165 atoms): 1,042 to 4,880 s each on 16 vCPUs (AMD EPYC, Intel Xeon).", "HSE06 single point in VASP, 4 runs (165 atoms): 1,781 to 2,546 s each on 16 vCPUs (AMD EPYC)."]}